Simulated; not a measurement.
{"formula": "NaAlSiO4", "space_group": "Pca2_1", "property": "band gap under pressure", "method": {"name": "r²SCAN, from cells of slightly less and more volume with the shape and atoms relaxed, at 0 K", "program": "dft", "known_error": "In our tests of r²SCAN on nine mostly stiff crystals without moments, the gap's dE/d ln V was on average 1.0 eV from the measured one and its dE/dP 7 meV per GPa, though a soft crystal's error per GPa can be many times that."}, "notes": ["The remaining notes are on the crystal's structure and ground state.", "The gap in r²SCAN is typically 20 to 30% too narrow, by our tests."], "structure": {"cell": {"a": 10.259, "b": 5.16, "c": 13.999}, "sites": [["Na", "4a", 0.0243, 0.0487, 0], ["Na", "4a", 0.2123, 0.5582, 0.2476], ["Al", "4a", 0.0274, 0.9404, 0.7491], ["Al", "4a", 0.2203, 0.5472, -0.003], ["Si", "4a", 0.0312, 0.4412, 0.6224], ["Si", "4a", 0.2225, 0.0468, 0.3741], ["O", "4a", 0.0024, 0.856, 0.1515], ["O", "4a", -0.0075, 0.6241, 0.7124], ["O", "4a", 0.0575, 0.4882, 0.0296], ["O", "4a", 0.0708, 0.9875, 0.3482], ["O", "4a", 0.1837, 0.483, 0.5975], ["O", "4a", 0.1908, 0.9628, 0.7825], ["O", "4a", 0.2632, 0.8754, 0.4667], ["O", "4a", 0.2444, 0.3517, 0.3979]], "relaxed_in": "r²SCAN", "starting_structure": "a measured one from the Crystallography Open Database"}, "values": {"gap_slope_with_pressure_meV_per_GPa": 87.1, "gap_slope_with_log_volume_eV": -5.24, "least_direct_gap_slope_with_log_volume_eV": -5.24, "hydrostatic_bulk_modulus_GPa": 60.2}, "measured": ["Measured on NaAlSiO4 (calcium ferrite type, Pnma): bulk modulus 185 GPa (polycrystal, third-order Birch-Murnaghan fit, K' refined, diamond anvil cell XRD).", "Measured on NaAlSiO4 (calcium ferrite type, Pnma): bulk modulus 220 GPa (K' = 4.1, compression to 40 GPa).", "Measured on NaAlSiO4 (calcium ferrite type, Pnma): bulk modulus 220 GPa."], "ground_state": {"method": "r²SCAN", "program": "dft", "energy_above_hull_meV_per_atom": 0, "band_gap_eV": 5.4, "magnetic_order": "none"}, "notes_on_the_results": {"notes": ["With 2% less and more volume (steps of 0.02 in ln V), and the shape and atoms relaxed, the pressure changes by +1.25 and −1.16 GPa, which is a bulk modulus of 60.2 GPa. Each 1% of volume changes a by 0.36%, b by 0.28% and c by 0.36%.", "The r²SCAN gap changes by +105 meV when squeezed and by −105 meV when stretched, so dE/d ln V is −5.24 eV and dE/dP is 87.1 meV per GPa.", "The gap stays direct, so the least direct gap has nearly the same slope."]}, "run_times": {"this_property": ["r²SCAN relaxation in a fixed cell, 6 runs (56 atoms, 60 k-points): from 47 s (1 step) to 2.2 min (2 steps) on 16 vCPUs, summing to 8.9 min.", "r²SCAN single point with band energies, 3 runs (56 atoms, 16 k-points): from 33 s (bands at 30 k-points) to 80 s (bands at 48 k-points) on 16 vCPUs (Intel Xeon), summing to 2.9 min.", "Together these used 3.2 vCPU-hours."]}}